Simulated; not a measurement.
{"series": "Guests making the same hops into vacancies of amorphous MoN, in which only the guest changes", "guest": "Rh", "host": "amorphous MoN", "what": "One Rh atom on a site of Mo, hopping into a vacancy of that site's element beside it. A real glass needn't diffuse by vacancies, which can close up, above all when it's warm.", "method": "Plane-wave PAW DFT in our DFT code, in neutral cells at the host's own lattice, with a Gaussian smearing of 0.1 eV and no vibrational terms. r²SCAN relaxed the atoms to about 0.025 eV/Å, and ran climbing-image elastic bands to 0.06, at the one k-point (¼, ¼, ¼) and without the program's default test that a top has only one unstable direction. Its energies are single points with a search for lower electronic states, on a shifted 2×2×2 mesh, with a smooth cutoff centred on 510 eV, and are extrapolated to no smearing. PBEsol and RPBE have the same structures, scaled to the host's volume in that functional, with no relaxation or search of their own, so a very low barrier can come out negative. They start from r²SCAN's state, or for a foreign guest from V to Ni afresh, with a moment on it.", "search": "The learned potential PET-MAD-S 1.6 tried 24 random vacancies, each with up to three of its nearest like atoms. 24 stayed open at both ends of a hop with a barrier, and each took its easiest such hop. r²SCAN ran 12 of them for the host's own atom, and these are among those that it confirmed. So they aren't a fair sample of all its sites, and probably favour that atom over a guest. A guest starts from that atom's band. The potential also relaxed three bowed paths for it, and r²SCAN ran the lowest that went another way, if that was about as low. Other neighbours' hops, and the vacancy's way back round the guest, weren't tried.", "definitions": "The substitution energy is that of exchanging a host atom for the guest, with both elements as reservoirs. It and the binding count from any lower state to which the host relaxed once its atom was put back (host_settled_by_eV). A vacancy's formation energy is against its own element too. The binding is positive where the guest makes the vacancy cheaper to form. The barrier is the path's top over its start. The activation over the host's own atom is the guest's barrier, less that atom's on the same hop and less the binding. An element's reference is its crystal, relaxed in each functional: face-centred cubic Rh; body-centred cubic Mo. A rate is (kT/h) exp(−barrier/kT), with that prefactor assumed, for a guest that is already at the start. It ignores the hop back, and so is no rate of diffusion. Neighbours lie within 0.45 Å of the sum of the two covalent radii. Charges and volumes are Bader's, and are null where the program warned of unstable basins at or beside the guest, and for Be, whose charges proved erratic. Moments are Hirshfeld's, and in a host that is otherwise no magnet a small one on the cell alone may be an artefact. atoms_near lists those within 3.6 Å of the guest, by their x, y and z from it in Å. band is at the one k-point, and gives each image's distance of the guest from its start in Å, and its energy in eV. Of the other bands, an unfinished one was usually stopped as too high, so its top is no saddle, and one to no well ends under 0.05 eV below its top. band's_warnings are the program's own codes. estimated_change_at_a_relaxed_volume_eV comes from the pressures and the bulk modulus, and isn't included in any value.", "lab_check": "This sort of host hasn't been checked. In metallic glasses, changes between guests in the main method's mean activation over the host's own atom missed those in measured activation energies of diffusion by 105% of their size.", "known_errors": "Sites differ, and one guest's barriers in one host scatter by a median 60% of their mean. A missed path leaves a barrier too high. Twice as many bowed paths from another seed moved 48 barriers by a mean of 0.000 eV (0.0% of their mean size). Going from the one k-point to the mesh moved 1309 barriers of voids and vacancies by a mean of 0.05 eV (5% of their mean size), and a 3×3×3 mesh then moved 16 voids' barriers by a mean of 0.02 eV (1% of their mean size). VASP's r²SCAN, on the same structures, differed from 23 barriers by a mean of 0.005 eV (0.5% of their mean size). The test of a top's order left 13 voids' barriers unchanged, 12 of them in metallic glasses. Three more, in trial cells of nitrides, gave no comparison, as the repeat found a lower start. No larger cell was tried.", "the_host": {"cells": "3 periodic cells with no surface, chosen from four or five for a low energy and no strong Bragg peak, though so small a cell can be partly ordered or demixed. Learned potentials quenched them from the melt (NEP89, under 1 GPa, at about 400 K/ps; PET-MAD-S 1.6 at about 200 K/ps), with springs to keep hot anions from pairing. The learned PET-MAD-S 1.6 annealed each briefly and kept whichever of 430 or more local disturbances, swaps of unlike atoms among them, lowered it, and r²SCAN relaxed it to about zero stress. Such a glass can still settle further, and a deposited film can be more porous, less pure or crystalline.", "atoms_in_a_cell": {"Mo": 56, "N": 56}, "in_r²SCAN_without_spin": {"density_g_cm3": 7.95, "one_cell's_rough_bulk_modulus_GPa": 240, "states_at_the_Fermi_level_per_eV_and_atom": 0.39, "mean_Bader_charges_e": {"Mo": 1.4, "N": -1.4}}}, "over_the_hops": {"on_Mo_sites": {"substitution_energy_eV": {"count": 4, "mean": {"PBEsol": 1.58, "RPBE": 1.47}, "r²SCAN's_range": [0.52, 2.23], "r²SCAN's_standard_error": 0.35, "methods'_agreement_beyond_0.05_eV": {"on_each_member's_sign": {"agree": 4, "disagree": 0}, "on_each_pair's_order": {"agree": 6, "disagree": 0}}}, "binding_to_the_vacancy_eV": {"count": 2, "mean": {"r²SCAN": 0.15, "PBEsol": 0.24, "RPBE": 0.25}, "r²SCAN's_range": [0.05, 0.26], "r²SCAN's_standard_error": 0.1, "methods'_agreement_beyond_0.05_eV": {"on_each_member's_sign": {"agree": 2, "disagree": 0}, "on_each_pair's_order": {"agree": 1, "disagree": 0}}}, "barrier_eV": {"count": 4, "mean": {"r²SCAN": 0.79, "PBEsol": 0.86, "RPBE": 0.78}, "r²SCAN's_range": [0.32, 1.09], "r²SCAN's_standard_error": 0.17, "methods'_agreement_beyond_0.05_eV": {"on_each_member's_sign": {"agree": 4, "disagree": 0}, "on_each_pair's_order": {"agree": 5, "disagree": 0, "too_close_to_tell": 1}}}, "activation_over_the_host's_own_atom_eV": {"count": 2, "mean": {"PBEsol": -0.8, "RPBE": -0.86}, "r²SCAN's_range": [-0.9], "r²SCAN's_standard_error": 0.14, "methods'_agreement_beyond_0.05_eV": {"on_each_member's_sign": {"agree": 2, "disagree": 0}, "on_each_pair's_order": {"agree": 1, "disagree": 0}}}}}, "hops": [{"hop": 1, "cell": 1, "between_sites_of": "Mo", "no_binding": "Beside the vacancy the guest led to an arrangement that is lower for the host's own atom too, and that gain would count as binding.", "barrier_eV": {"r²SCAN": 1.09, "PBEsol": 1.12, "RPBE": 1.17}, "end_over_start_eV": {"r²SCAN": -0.8, "PBEsol": -0.78, "RPBE": -0.72}, "substitution_energy_eV": {"r²SCAN": 1.51, "PBEsol": 1.63, "RPBE": 1.51}, "barrier_of_the_host's_own_atom_eV": {"r²SCAN": 0.97, "PBEsol": 1.08, "RPBE": 1.12}, "vacancy's_formation_energy_with_no_guest_eV": {"PBEsol": 2.92, "RPBE": 2.32}, "log10_of_the_hop's_rate_per_s": {"100 °C": {"r²SCAN": -1.9, "PBEsol": -2.2, "RPBE": -3.0, "spread": 1.1}, "400 °C": {"r²SCAN": 5.0, "PBEsol": 4.8, "RPBE": 4.4, "spread": 0.6}}, "in_r²SCAN": {"with_no_vacancy": {"distance_from_the_site_Å": 0.2, "neighbours": {"Mo": {"count": 10, "shortest_Å": 2.74, "mean_Å": 2.99}, "N": {"count": 4, "shortest_Å": 2.07, "mean_Å": 2.12}}, "charge_e": 0.23, "volume_Å³": 14.2, "moment_μB": 0.0}, "at_the_start": {"neighbours": {"Mo": {"count": 9, "shortest_Å": 2.74, "mean_Å": 2.99}, "N": {"count": 4, "shortest_Å": 2.07, "mean_Å": 2.1}}, "charge_e": 0.31, "volume_Å³": 14.8, "moment_μB": 0.0}, "at_the_top": {"neighbours": {"Mo": {"count": 6, "shortest_Å": 2.52, "mean_Å": 2.84}, "N": {"count": 3, "shortest_Å": 2.01, "mean_Å": 2.09}}, "charge_e": 0.25, "volume_Å³": 15.0, "moment_μB": 0.0, "atoms_near": "N 0.58 -1.61 1.06; N 1.09 1.31 -1.16; N -1.79 0.98 -0.78; Mo 0.62 -0.10 2.44; Mo -2.48 -0.89 -0.27; Mo -0.71 1.17 -2.36; N 1.78 -1.44 -1.60; N 0.60 1.85 2.03; Mo 2.47 -1.40 0.36; Mo 2.01 1.97 0.61; N -1.37 -2.37 -0.95; Mo -2.00 -0.42 2.71; N -2.14 -2.12 1.66; Mo 2.98 0.52 -1.72; Mo -0.67 -3.33 0.83; Mo 0.90 -0.81 -3.30; N -3.27 0.66 1.27; Mo -1.58 -1.61 -2.77; N 3.55 0.41 0.24"}, "moving_most_across_the_top": "the guest", "at_the_end": {"neighbours": {"Mo": {"count": 10, "shortest_Å": 2.68, "mean_Å": 3.04}, "N": {"count": 3, "shortest_Å": 2.01, "mean_Å": 2.05}}, "charge_e": 0.19, "volume_Å³": 16.1, "moment_μB": 0.0}, "jump_Å": 2.81, "neighbours_left_behind": 9, "other_atoms_that_moved_over_1_Å": ["Mo 1.1"], "band": [[0.0, 0.0], [0.0], [0.0], [0.1, 0.68], [0.2, 0.67], [0.4, 0.94], [0.6], [1.2, 0.4], [1.9, -0.14], [2.5, -0.53], [2.8, -0.8]], "moved_with_spin": false, "rise_in_the_cell's_pressure_from_start_to_top_GPa": -0.92, "estimated_change_at_a_relaxed_volume_eV": {"barrier": -0.03}}}, {"hop": 2, "cell": 1, "between_sites_of": "Mo", "barrier_eV": {"r²SCAN": 0.32, "PBEsol": 0.24, "RPBE": 0.18}, "end_over_start_eV": {"r²SCAN": -0.95, "PBEsol": -0.95, "RPBE": -0.93}, "substitution_energy_eV": {"r²SCAN": 2.23, "PBEsol": 2.34, "RPBE": 2.23}, "binding_to_the_vacancy_eV": {"r²SCAN": 0.05, "PBEsol": 0.07, "RPBE": 0.1}, "activation_over_the_host's_own_atom_eV": {"r²SCAN": -0.9, "PBEsol": -0.93, "RPBE": -1.08}, "barrier_of_the_host's_own_atom_eV": {"r²SCAN": 1.17, "PBEsol": 1.1, "RPBE": 1.17}, "vacancy's_formation_energy_with_no_guest_eV": {"r²SCAN": 1.93, "PBEsol": 2.22, "RPBE": 1.52}, "log10_of_the_hop's_rate_per_s": {"100 °C": {"r²SCAN": 8.6, "PBEsol": 9.6, "RPBE": 10.4, "spread": 1.8}, "400 °C": {"r²SCAN": 10.8, "PBEsol": 11.3, "RPBE": 11.8, "spread": 1.0}}, "in_r²SCAN": {"with_no_vacancy": {"distance_from_the_site_Å": 0.1, "neighbours": {"Mo": {"count": 6, "shortest_Å": 2.64, "mean_Å": 2.86}, "N": {"count": 6, "shortest_Å": 2.05, "mean_Å": 2.15}}, "charge_e": 0.84, "volume_Å³": 11.7, "moment_μB": 0.0}, "at_the_start": {"neighbours": {"Mo": {"count": 5, "shortest_Å": 2.67, "mean_Å": 2.87}, "N": {"count": 6, "shortest_Å": 2.06, "mean_Å": 2.15}}, "charge_e": 0.92, "volume_Å³": 12.4, "moment_μB": 0.0}, "at_the_top": {"neighbours": {"Mo": {"count": 6, "shortest_Å": 2.76, "mean_Å": 3.03}, "N": {"count": 5, "shortest_Å": 2.01, "mean_Å": 2.25}}, "charge_e": 0.66, "volume_Å³": 14.9, "moment_μB": 0.0, "atoms_near": "N 0.91 -1.57 0.85; N -1.60 0.75 1.08; N 1.68 1.31 -0.15; N -1.56 -1.66 -0.93; N -0.70 1.11 -2.19; Mo -2.52 -0.90 0.70; Mo 2.63 -0.97 -0.09; N 1.79 -1.14 -1.94; Mo 0.09 -2.22 -1.96; Mo 0.72 2.46 -1.59; Mo -1.33 2.68 1.33; N 0.37 2.11 2.56; Mo 1.20 3.03 0.95; Mo 0.99 0.04 -3.42"}, "moving_most_across_the_top": "the guest", "at_the_end": {"neighbours": {"Mo": {"count": 6, "shortest_Å": 2.62, "mean_Å": 2.88}, "N": {"count": 5, "shortest_Å": 2.05, "mean_Å": 2.2}}, "charge_e": 0.56, "volume_Å³": 14.2, "moment_μB": 0.0}, "jump_Å": 2.83, "neighbours_left_behind": 8, "other_atoms_that_moved_over_1_Å": [], "band": [[0.0, 0.0], [0.2, 0.08], [0.6, 0.31], [1.2, -0.17], [1.7, -0.37], [2.2, -0.5], [2.4, -0.76], [2.4, -0.8], [2.6, -0.68], [2.8, -0.68], [2.8, -0.95]], "moved_with_spin": false, "rise_in_the_cell's_pressure_from_start_to_top_GPa": -0.09, "estimated_change_at_a_relaxed_volume_eV": {"barrier": 0.0}}}, {"hop": 3, "cell": 2, "between_sites_of": "Mo", "no_binding": "Beside the vacancy the guest led to an arrangement that is lower for the host's own atom too, and that gain would count as binding.", "doubts": ["Some of these results are doubtful; see the notes after them."], "barrier_eV": {"r²SCAN": 0.95, "PBEsol": 1.14, "RPBE": 0.94}, "end_over_start_eV": {"r²SCAN": -0.2, "PBEsol": -0.09, "RPBE": -0.26}, "substitution_energy_eV": {"r²SCAN": 0.52, "PBEsol": 0.59, "RPBE": 0.54}, "barrier_of_the_host's_own_atom_eV": {"r²SCAN": 1.79, "PBEsol": 1.87, "RPBE": 1.65}, "vacancy's_formation_energy_with_no_guest_eV": {"r²SCAN": 1.06, "PBEsol": 1.34, "RPBE": 0.83}, "log10_of_the_hop's_rate_per_s": {"100 °C": {"r²SCAN": 0.0, "PBEsol": -2.5, "RPBE": 0.2, "spread": 2.7}, "400 °C": {"r²SCAN": 6.0, "PBEsol": 4.6, "RPBE": 6.1, "spread": 1.5}}, "host_settled_by_eV": {"r²SCAN": 0.22}, "in_r²SCAN": {"with_no_vacancy": {"distance_from_the_site_Å": 0.6, "neighbours": {"Mo": {"count": 7, "shortest_Å": 2.69, "mean_Å": 2.95}, "N": {"count": 3, "shortest_Å": 2.07, "mean_Å": 2.08}}, "charge_e": 0.09, "volume_Å³": 15.9, "moment_μB": 0.0, "cell's_moment_μB": 0.5}, "at_the_start": {"neighbours": {"Mo": {"count": 8, "shortest_Å": 2.83, "mean_Å": 3.06}, "N": {"count": 4, "shortest_Å": 2.07, "mean_Å": 2.11}}, "charge_e": 0.37, "volume_Å³": 16.1, "moment_μB": 0.0, "atoms_near": "N 0.90 -1.44 -1.19; N -0.26 -1.76 1.13; N -0.77 0.46 -1.92; N -0.46 2.02 0.51; Mo 1.27 2.01 1.54; Mo -2.06 -1.23 1.55; Mo 0.28 2.51 -1.34; Mo -2.53 -0.36 -1.42; N -2.87 0.61 1.21; Mo -0.04 -3.16 -0.58; Mo -0.25 -1.40 -2.93; Mo -1.63 1.83 2.17; Mo 2.69 -1.84 -0.49; N 2.47 -1.76 1.46; N 1.97 1.73 -2.16; Mo 3.30 1.18 -0.81"}, "at_the_top": {"neighbours": {"Mo": {"count": 6, "shortest_Å": 2.49, "mean_Å": 2.9}, "N": {"count": 3, "shortest_Å": 2.24, "mean_Å": 2.39}}, "charge_e": 0.01, "volume_Å³": 17.8, "moment_μB": 0.1, "cell's_moment_μB": 0.7}, "moving_most_across_the_top": "the guest", "at_the_end": {"neighbours": {"Mo": {"count": 9, "shortest_Å": 2.67, "mean_Å": 2.95}, "N": {"count": 3, "shortest_Å": 2.02, "mean_Å": 2.1}}, "charge_e": 0.1, "volume_Å³": 16.8, "moment_μB": 0.0, "cell's_moment_μB": 0.3}, "jump_Å": 2.85, "neighbours_left_behind": 9, "other_atoms_that_moved_over_1_Å": [], "band": [[0.0, 0.0], [0.3, 0.21], [0.5, 0.44], [0.5, 0.42], [0.2, 0.24], [0.1, 0.06], [0.7, 0.33], [0.7, 0.6], [1.2, 1.0], [2.4, 0.25], [2.9, -0.21]], "moved_with_spin": false, "rise_in_the_cell's_pressure_from_start_to_top_GPa": 0.06, "estimated_change_at_a_relaxed_volume_eV": {"barrier": 0.0}}, "notes_on_the_results": {"doubts": ["At the start, a host atom lies over 1 Å from its place in the hop of the host's own atom.", "At the end, a host atom lies over 1 Å from its place in the hop of the host's own atom."]}}, {"hop": 4, "cell": 3, "between_sites_of": "Mo", "barrier_eV": {"r²SCAN": 0.78, "PBEsol": 0.93, "RPBE": 0.82}, "end_over_start_eV": {"PBEsol": -0.06, "RPBE": 0.06}, "substitution_energy_eV": {"PBEsol": 1.78, "RPBE": 1.61}, "binding_to_the_vacancy_eV": {"r²SCAN": 0.26, "PBEsol": 0.4, "RPBE": 0.39}, "activation_over_the_host's_own_atom_eV": {"PBEsol": -0.67, "RPBE": -0.64}, "barrier_of_the_host's_own_atom_eV": {"r²SCAN": 1.16, "PBEsol": 1.19, "RPBE": 1.07}, "vacancy's_formation_energy_with_no_guest_eV": {"PBEsol": 1.6, "RPBE": 0.71}, "log10_of_the_hop's_rate_per_s": {"100 °C": {"r²SCAN": 2.3, "PBEsol": 0.4, "RPBE": 1.8, "spread": 1.9}, "400 °C": {"r²SCAN": 7.3, "PBEsol": 6.2, "RPBE": 7.0, "spread": 1.1}}, "in_r²SCAN": {"with_no_vacancy": {"distance_from_the_site_Å": 0.4, "neighbours": {"Mo": {"count": 8, "shortest_Å": 2.6, "mean_Å": 2.9}, "N": {"count": 4, "shortest_Å": 2.0, "mean_Å": 2.13}}, "charge_e": 0.33, "volume_Å³": 14.0, "moment_μB": 0.0}, "at_the_start": {"neighbours": {"Mo": {"count": 6, "shortest_Å": 2.68, "mean_Å": 2.84}, "N": {"count": 3, "shortest_Å": 2.04, "mean_Å": 2.07}}, "charge_e": 0.32, "volume_Å³": 15.4, "moment_μB": 0.0}, "at_the_top": {"neighbours": {"Mo": {"count": 5, "shortest_Å": 2.65, "mean_Å": 3.05}, "N": {"count": 4, "shortest_Å": 1.98, "mean_Å": 2.05}}, "charge_e": 0.69, "volume_Å³": 16.0, "moment_μB": 0.0, "cell's_moment_μB": 0.4, "atoms_near": "N 1.66 0.40 1.00; N -0.65 -0.30 -1.88; N -1.36 -1.36 0.69; N -1.05 1.32 1.35; Mo -2.36 -0.65 -1.00; Mo 0.43 1.27 2.59; N 0.29 -2.97 -0.71; Mo 2.03 -1.22 2.15; Mo -2.65 -0.11 1.80; Mo -1.08 1.66 -2.60; N 0.31 -0.74 3.25; N 2.12 -1.13 -2.47; N 1.99 2.84 0.00; N -1.52 2.95 -1.05; Mo -0.75 -2.35 2.48; Mo 2.31 -2.43 -1.08"}, "moving_most_across_the_top": "the guest", "at_the_end": {"neighbours": {"Mo": {"count": 4, "mean_Å": 2.81}, "N": {"count": 4, "shortest_Å": 2.02, "mean_Å": 2.1}}, "volume_Å³": 15.2, "moment_μB": 0.0}, "jump_Å": 2.49, "neighbours_left_behind": 6, "other_atoms_that_moved_over_1_Å": [], "band": [[0.0, 0.0], [0.3, 0.3], [0.8, 0.65], [1.1, 0.84], [1.6, 0.81], [1.9, 0.83], [2.2, 0.32], [2.3, 0.12], [2.4, 0.18], [2.5, 0.32], [2.5, 0.02]], "moved_with_spin": false, "rise_in_the_cell's_pressure_from_start_to_top_GPa": 0.56, "estimated_change_at_a_relaxed_volume_eV": {"barrier": 0.0}}}], "run_times": ["r²SCAN relaxations and elastic bands in our DFT code, for a hop into a vacancy, 4 runs (111 atoms): 52 to 77 s each on one H100.", "searches for lower electronic states, and single points in r²SCAN, PBEsol and RPBE, in our DFT code, 15 runs (111 to 112 atoms): 28 to 151 s each on one H200.", "a search for paths on the learned potential PET-MAD-S 1.6, 4 runs (111 atoms): 445 to 1,026 s each on 4 vCPUs (AMD EPYC, Intel Xeon).", "r²SCAN relaxations and elastic bands in our DFT code, for a hop into a vacancy, 4 runs (111 atoms): 57 to 123 s each on one H200.", "r²SCAN relaxations in our DFT code, of a guest on the host's site, 4 runs (112 atoms): 121 to 226 s each on 8 vCPUs (AMD EPYC).", "r²SCAN relaxation of an element's crystal in our DFT code, 2 runs (1 atoms): 9 s each on 8 vCPUs (AMD EPYC).", "PBEsol relaxation of an element's crystal in our DFT code, 2 runs (1 atoms): 7 s each on 8 vCPUs (AMD EPYC).", "RPBE relaxation of an element's crystal in our DFT code, 2 runs (1 atoms): 6 to 9 s each on 8 vCPUs (AMD EPYC).", "searches for lower electronic states, and single points in r²SCAN, PBEsol and RPBE, in our DFT code (112 atoms): 51 s on one H100."]}